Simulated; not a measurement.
{"formula": "SrAg6Al4", "space_group": "P-6m2", "property": "plasma frequency and Fermi velocity", "method": {"name": "r²SCAN", "program": "The DFT code and BoltzTraP2 26.3.1", "known_error": "In our tests on 28 metals, its plasma frequencies missed the measured ones by 13% in the median and were mostly too high, most of all in the magnets Fe and FeSn, at 1.7 and 2.6 times the measured."}, "notes": ["BoltzTraP2 interpolated the bands from 576 irreducible k-points. The sums over the Fermi surface are at 300 K, without spin–orbit coupling. The plasma frequency is Drude's, unscreened. All electrons are taken to have one mean free path λ, which isn't calculated. Correlations that make electrons heavier are left out."], "values": {"plasma_frequency_eV": 5.63, "rms_fermi_velocity_1e5_m_per_s": 8.14, "resistivity_times_mean_free_path_1e-16_ohm_m2": 13.5, "lowest_plasma_frequency_eV": 5.14, "highest_plasma_frequency_eV": 6.51, "resistivity_times_mean_free_path_along_best_axis_1e-16_ohm_m2": 10.6, "resistivity_times_mean_free_path_along_worst_axis_1e-16_ohm_m2": 15.6}, "structure": {"cell": {"a": 7.437, "c": 4.377}, "sites": [["Sr", "1a", 0, 0, 0], ["Ag", "3j", 0.5351, 0.4649, 0], ["Ag", "3k", 0.2039, 0.7961, 0.5], ["Al", "1c", "1/3", "2/3", 0], ["Al", "3k", 0.7952, 0.2048, 0.5]], "relaxed_in": "r²SCAN", "starting_structure": "a calculated one from the Alexandria database"}, "ground_state": {"method": "r²SCAN", "program": "dft", "energy_above_hull_meV_per_atom": 60, "magnetic_order": "none"}, "notes_on_the_results": {"notes": ["The plasma frequency is 5.14 eV in the ab plane and 6.51 along c, with a root mean square of 5.63. On their own k-mesh, these sums have 0.35 states per eV and atom at the Fermi level.", "The resistivity times λ is 15.6 × 10⁻¹⁶ Ω m² in the ab plane and 10.6 along c, with a harmonic mean of 13.5."]}, "run_times": {"this_property": ["r²SCAN single point with band energies (11 atoms, 243 k-points, bands at 48 k-points): 25 s on 4 vCPUs (AMD EPYC).", "r²SCAN single point with band energies, 6 runs (11 atoms, 243 k-points): from 15 s (bands at 96 k-points) to 31 s (bands at 320 k-points) on 16 vCPUs (AMD EPYC), summing to 2.5 min.", "BoltzTraP2, band interpolation and Boltzmann transport, 4 runs (11 atoms): from 7 s (7 bands, 220 irreducible k-points) to 11 s (7 bands, 576 irreducible k-points) on 4 vCPUs (AMD EPYC), summing to 34 s.", "Together these used 44 vCPU-minutes."]}}